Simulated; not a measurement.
{"series": "Crystals in Pnma with 4 Nb, 4 P and 4 X in the primitive cell: Hall coefficients", "what_changes": "the element X, and at times its site or the structure's type", "about": "These values are gathered from the members' own records, and the series may have further members that aren't given here. A pair of members is compared in the methods that have both. The methods disagree on it if two put it in opposite orders, each by more than any stated margin, and it's otherwise too close to tell if one is within that margin. Signs are counted likewise. A percentage is null where the mean size is within the margin. Agreement between methods doesn't show that they're right.", "quantities": [{"quantity": "the mean weak-field Hall coefficient at 295 K, for equal mean free paths, in 1e-10 m³/C", "methods_and_checks": ["Plane-wave PAW DFT, on perfect crystals at zero pressure, some of which may really be disordered, or stable only at another pressure or temperature. The main method is r²SCAN. Every method takes the main one's 0 K lattice. The transport is semiclassical, and the scattering isn't calculated: all states are assumed to have equal paths. The mean is a third of the Hall tensor's trace, and is negative for electrons. Our Hall coefficients missed their lab check, which was fixed beforehand for equal paths. In 15 nonmagnetic compounds at room temperature, two of them silicides and none an aluminide, the main method's differed from the measured ones by a median 59%, with one sign wrong, and 5 of 14 elements' signs were wrong too. For equal times the compounds' differed by 57%, with no sign wrong. With the phonons' own scattering they differed by 39%, with no sign wrong, in the 14 that gave a value. Most of the measurements are of films or were read off figures, and three doubtful ones were left out. Other studies of three of our worst misses, which we looked for only afterwards, differ from those used by up to tenfold and lie nearer to ours, so these figures may overstate our errors up to twofold."], "members": [{"member": "NbVP (Pnma)", "note": "In HSE06 the program warned of a possible lower state, with a gap or unpaired spins, though true metals can get that warning too. None was searched for.", "r²SCAN": -1.62, "PBEsol": -1.71, "LAK": -1.67, "HSE06": -1.61, "r²SCAN with spin–orbit coupling": -1.64}, {"member": "NbFeP (Pnma)"}, {"member": "NbNiP (Pnma)", "note": "The mean Hall coefficient's sign depends on the scattering: r²SCAN's for equal paths is the opposite of that for equal times, and so may be wrong. In r²SCAN its bands' parts of the mean Hall coefficient for equal paths nearly cancel, so unequal scattering could change even its sign.", "r²SCAN": 2.2, "PBEsol": 1.42, "LAK": 4.2, "HSE06": 4.67, "r²SCAN with spin–orbit coupling": 2.02}, {"member": "ZrNbP (Pnma)", "note": "In r²SCAN its bands' parts of the mean Hall coefficient for equal paths nearly cancel, so unequal scattering could change even its sign.", "r²SCAN": -4.13, "PBEsol": -4.11, "LAK": -4.09, "HSE06": -3.77, "r²SCAN with spin–orbit coupling": -4.22}, {"member": "NbRuP (Pnma)", "note": "In r²SCAN its bands' parts of the mean Hall coefficient for equal paths nearly cancel, so unequal scattering could change even its sign. In r²SCAN its ρλ differs 2-fold between directions, so a polycrystal's Hall coefficient can lie far from this mean.", "r²SCAN": -0.978, "PBEsol": -1.22, "LAK": -1.27, "HSE06": -2.1, "r²SCAN with spin–orbit coupling": -0.822}, {"member": "NbRhP (Pnma)", "note": "In HSE06 the program warned of a possible lower state, with a gap or unpaired spins, though true metals can get that warning too. None was searched for. For a field along at least one axis, the Hall coefficient's sign depends on the scattering.", "r²SCAN": -2.66, "PBEsol": -2.63, "LAK": -2.81, "HSE06": -2.58, "r²SCAN with spin–orbit coupling": -2.73}]}, {"quantity": "the mean weak-field Hall coefficient at 295 K, for equal relaxation times, in 1e-10 m³/C", "methods_and_checks": ["Plane-wave PAW DFT, on perfect crystals at zero pressure, some of which may really be disordered, or stable only at another pressure or temperature. The main method is r²SCAN. Every method takes the main one's 0 K lattice. The transport is semiclassical, and the scattering isn't calculated: all states are assumed to have equal times. The mean is a third of the Hall tensor's trace, and is negative for electrons. Our Hall coefficients missed their lab check, which was fixed beforehand for equal paths. In 15 nonmagnetic compounds at room temperature, two of them silicides and none an aluminide, the main method's differed from the measured ones by a median 59%, with one sign wrong, and 5 of 14 elements' signs were wrong too. For equal times the compounds' differed by 57%, with no sign wrong. With the phonons' own scattering they differed by 39%, with no sign wrong, in the 14 that gave a value. Most of the measurements are of films or were read off figures, and three doubtful ones were left out. Other studies of three of our worst misses, which we looked for only afterwards, differ from those used by up to tenfold and lie nearer to ours, so these figures may overstate our errors up to twofold."], "members": [{"member": "NbVP (Pnma)", "note": "In HSE06 the program warned of a possible lower state, with a gap or unpaired spins, though true metals can get that warning too. None was searched for.", "r²SCAN": -2.53, "PBEsol": -2.47, "LAK": -2.62, "HSE06": -2.67, "r²SCAN with spin–orbit coupling": -2.59}, {"member": "NbFeP (Pnma)"}, {"member": "NbNiP (Pnma)", "note": "The mean Hall coefficient's sign depends on the scattering: r²SCAN's for equal paths is the opposite of that for equal times, and so may be wrong. In r²SCAN its bands' parts of the mean Hall coefficient for equal paths nearly cancel, so unequal scattering could change even its sign.", "r²SCAN": -6.14, "PBEsol": -3.84, "LAK": -5.29, "HSE06": -7.38, "r²SCAN with spin–orbit coupling": -7.04}, {"member": "ZrNbP (Pnma)", "note": "In r²SCAN its bands' parts of the mean Hall coefficient for equal paths nearly cancel, so unequal scattering could change even its sign.", "r²SCAN": -6.03, "PBEsol": -5.58, "LAK": -6.33, "HSE06": -6.19, "r²SCAN with spin–orbit coupling": -6.34}, {"member": "NbRuP (Pnma)", "note": "In r²SCAN its bands' parts of the mean Hall coefficient for equal paths nearly cancel, so unequal scattering could change even its sign. In r²SCAN its ρλ differs 2-fold between directions, so a polycrystal's Hall coefficient can lie far from this mean.", "r²SCAN": -7.67, "PBEsol": -8.12, "LAK": -7.43, "HSE06": -7.43, "r²SCAN with spin–orbit coupling": -7.84}, {"member": "NbRhP (Pnma)", "note": "In HSE06 the program warned of a possible lower state, with a gap or unpaired spins, though true metals can get that warning too. None was searched for. For a field along at least one axis, the Hall coefficient's sign depends on the scattering.", "r²SCAN": -1.1, "PBEsol": -1.33, "LAK": -0.975, "HSE06": -0.849, "r²SCAN with spin–orbit coupling": -0.995}]}, {"quantity": "the transverse magnetoresistance at 295 K, in 10 T and for a path of 10 nm, in %", "methods_and_checks": ["Plane-wave PAW DFT, on perfect crystals at zero pressure, some of which may really be disordered, or stable only at another pressure or temperature. The main method is r²SCAN. Every method takes the main one's 0 K lattice. The transport is semiclassical, and the scattering isn't calculated: all states are assumed to have equal paths. It's a mean over three axes at right angles, and has no lab check."], "members": [{"member": "NbVP (Pnma)", "note": "In HSE06 the program warned of a possible lower state, with a gap or unpaired spins, though true metals can get that warning too. None was searched for.", "r²SCAN": 2.7, "PBEsol": 2.9, "LAK": 2.7, "HSE06": 2.6, "r²SCAN with spin–orbit coupling": 3.9}, {"member": "NbFeP (Pnma)"}, {"member": "NbNiP (Pnma)", "r²SCAN": 6.9, "PBEsol": 6.5, "LAK": 6.9, "HSE06": 7.8, "r²SCAN with spin–orbit coupling": 7.3}, {"member": "ZrNbP (Pnma)", "r²SCAN": 3.5, "PBEsol": 3.3, "LAK": 3.5, "HSE06": 3.6, "r²SCAN with spin–orbit coupling": 4.0}, {"member": "NbRuP (Pnma)", "r²SCAN": 2.0, "PBEsol": 2.1, "LAK": 2.0, "HSE06": 1.9, "r²SCAN with spin–orbit coupling": 2.2}, {"member": "NbRhP (Pnma)", "note": "In HSE06 the program warned of a possible lower state, with a gap or unpaired spins, though true metals can get that warning too. None was searched for.", "r²SCAN": 2.1, "PBEsol": 2.0, "LAK": 2.1, "HSE06": 1.9, "r²SCAN with spin–orbit coupling": 3.2}]}]}